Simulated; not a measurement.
{"formula": "LaPdSn", "space_group": "Pnma", "property": "relaxed structure and formation energy", "method": {"name": "r²SCAN", "program": "dft", "known_error": "On alloys and other crystals with few anions or none in our tests, it missed measured formation enthalpies by 0.05 eV per atom and volumes by 1.5% on average. Its competing phases and elements may have used one too. Put on one zero, their energies agreed within 0.13 meV per atom in nine of ten, but about one magnetic run in fifty ended in another state."}, "notes": ["A learned potential took the relaxation's first steps, and DFT finished it. No distortion of lower symmetry was looked for, except any that an order of spins or orbitals brings, so the crystal may be unstable against one.", "The values with spin–orbit coupling rest on a further run, with no atom moved. All the others leave it out.", "The hull is built from a list of measured and predicted phases of these elements, in the same method. Most of those were relaxed by a learned potential and then loosely by DFT, which in a few left the potential's cell as it was.", "In our tests the cohesive energies of 22 transition metals missed by 0.4 eV per atom on average, and a compound carries its elements' errors in proportion.", "The states at the Fermi level are averaged over about 0.1 eV.", "A real form can lie above another if it is made at high pressure or temperature. DFT can also misrank two forms, as r²SCAN puts rutile above anatase, and hcp Co above bcc.", "r²SCAN puts grey tin, the reference for Sn, about 0.1 eV per atom too far below white tin, the metal (against the real difference in Mehl et al., arXiv:2010.07168). So a metal's formation energy can be about 0.1 eV too high for each Sn atom, as our fit to measured intermetallics also finds, with a wide scatter. That changes its energy above the hull only where elemental Sn is a competing phase."], "structure": {"cell": {"a": 7.71, "b": 4.776, "c": 8.008}, "sites": [["La", "4c", 0.0157, 0.25, 0.2013], ["Pd", "4c", 0.3026, 0.25, 0.9159], ["Sn", "4c", 0.1861, 0.25, 0.5879]], "relaxed_in": "r²SCAN", "before_relaxation": {"source": "a calculated one from the Materials Project", "space_group": "Pnma", "cell": {"a": 7.676, "b": 4.734, "c": 7.963}, "sites": [["La", "4c", 0.0157, 0.25, 0.2], ["Pd", "4c", 0.2976, 0.25, 0.9138], ["Sn", "4c", 0.1838, 0.25, 0.586]]}}, "values": {"formation_energy_eV_per_atom": -0.972, "energy_above_hull_meV_per_atom": 14, "cohesive_energy_eV_per_atom": 4.74, "band_gap_eV": 0.0, "states_at_fermi_level_per_eV_per_atom": 0.8, "unenhanced_sommerfeld_coefficient_mJ_per_K2_per_mol_of_atoms": 1.88, "density_g_per_cm3": 8.2, "volume_Å3_per_atom": 24.57, "magnetic_order": "none", "formation_energy_with_spin_orbit_eV_per_atom": -0.972, "band_gap_with_spin_orbit_eV": 0.0, "states_at_fermi_level_with_spin_orbit_per_eV_per_atom": 0.79, "dimensions_of_bonding": 3, "is_polar": false, "nearest_neighbours_Å": {"Pd–Sn": 2.76, "La–Pd": 3.18}, "neighbours": {"La": "6 Pd at 3.18 to 3.55 Å, 6 Sn (2 at 3.31, 1 at 3.36 and 3 at 3.44 Å) and 4 La (2 at 3.93 and 2 at 4.02 Å)", "Pd": "4 Sn (2 at 2.76, 1 at 2.78 and 1 at 2.96 Å) and 6 La at 3.18 to 3.55 Å", "Sn": "4 Pd (2 at 2.76, 1 at 2.78 and 1 at 2.96 Å) and 6 La (2 at 3.31, 1 at 3.36 and 3 at 3.44 Å)"}, "shortest_distances_of_other_pairs_Å": {"Sn–Sn": 3.99}, "lowest_mixture_of_other_formulas": [{"formula": "La3Pd2Sn3", "space_group": "Cmcm", "share_of_atoms": 0.667, "formation_energy_eV_per_atom": -0.96, "structure_is_from": "Alexandria"}, {"formula": "LaPd2Sn", "space_group": "Pnma", "share_of_atoms": 0.333, "formation_energy_eV_per_atom": -0.9, "structure_is_from": "Alexandria"}], "energy_above_that_mixture_meV_per_atom": -32}, "notes_on_the_results": {"notes": ["The formation energy is relative to double hcp La, fcc Pd (ferromagnetic in r²SCAN, unlike the real metal; the moments lower it by about 10 meV per atom) and grey Sn.", "The crystal lies 14 meV per atom above another structure of this formula, one from the Materials Project in space group P-62m. That structure has a formation energy of −0.985 eV per atom and 24.0 Å³ per atom, and is listed with 9 atoms in its primitive cell. On its own mesh of k-points, that structure's gap is zero in r²SCAN. The Materials Project or the COD lists a sample in that space group.", "The relaxed crystal is itself among the listed phases, one from the Materials Project, and the Materials Project or the COD lists a sample in its space group.", "No lower state came from starting with parallel or opposed spins."]}, "run_times": {"relaxation_and_ground_state": ["r²SCAN single point, 7 runs (12 atoms): from 17 s (128 k-points, light settings) to 66 s (128 k-points, spin-polarised, light settings) on 4 vCPUs, summing to 4.7 min.", "r²SCAN single point, 4 runs: from 12 s (12 atoms, 300 k-points) to 34 s (24 atoms, 64 k-points, spin-polarised, light settings) on 16 vCPUs (AMD EPYC), summing to 86 s.", "r²SCAN relaxation (12 atoms, 128 k-points, 5 steps): 15 s on 16 vCPUs (AMD EPYC).", "r²SCAN single point with band energies (12 atoms, 160 k-points, bands at 160 k-points): 16 s on 16 vCPUs (AMD EPYC).", "r²SCAN single point with density of states (12 atoms, 72 k-points, 576-point k-mesh for the density of states): 10 s on 16 vCPUs (AMD EPYC).", "r²SCAN+SOC single point with density of states (12 atoms, 72 k-points, 576-point k-mesh for the density of states): 50 s on 16 vCPUs (AMD EPYC).", "Together these used 66 vCPU-minutes."]}}